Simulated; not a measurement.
{"material": "amorphous Hf₆₈Y₃₂ oxide", "family": "amorphous high-κ oxides", "design": {"base": "Hf", "second": "Y", "second_percent": 32, "third": null, "third_percent": 0, "fourth": null, "fourth_percent": 0, "nitrogen": 0}, "nominal_atomic_percent": {"Hf": 23.94, "O": 64.79, "Y": 11.27}, "method": "One cell of this glass, which learned potentials quenched from the melt and DFT then relaxed. One cell's values scatter about the glass's. Springs kept the hot anions from pairing. So fast a quench leaves more disorder than a real glass has, and the composition may really crystallise or unmix. VASP then calculated the cells in r²SCAN+rVV10 at one k-point, without spin. A cell counts as relaxed if no force is over 0.15 eV/Å. A learned potential proposes how the ions follow a strain or a field, and directions in which it slides are pinned. That can leave one cell's modulus a fifth too high. The moduli are Voigt's averages, an upper bound. Neighbours are counted within 1.32 times the cation's usual distance to its three nearest anions, and their means are over the cations. The mean bond length averages each kind of bond's median. The formation energy is from the elements' crystals and molecules, whose runs had their own cutoff and k-meshes, with no correction. The electrons' responses are plain r²SCAN's. The spectrum is of independent electrons on a finer mesh, with the empty bands raised by HSE06's shift. Tauc's line is fitted where α is 30,000 to 200,000 per cm, and no gap is given where it ends well below the cells' lowest transitions. The index is at 633 nm, from ε∞ in a finite field, with that spectrum's dispersion.", "check_against_measurements": {"summary": "Against measurements on dense films and bulk glasses of oxides and oxynitrides, this method's mean error, and its root-mean-square error in a change, were: density 1% low and 5% (45 cases); Young's modulus 18% low and 21% (29 cases); index 1% high and 3% (34 cases); dielectric constant κ 3% low and 37% (76 cases); Tauc gap 13% low and 23% (31 cases, and 1 with no value). Over amorphous materials of all sorts, they were 1% high and 2% for 50 bond lengths, and 1% high and 13% for 53 coordination numbers. No formation energy or thermal conductivity was compared.", "properties": {"density": {"bar": "met", "least_change_taken_as_resolved": "12%"}, "Young's modulus": {"bar": "missed, with an error in a change of 21% (23% among films), against a bar of 11% and 64% for predicting no change", "least_change_taken_as_resolved": "26%"}, "refractive index": {"bar": "missed, with an error in a change of 4.1% among films, against a bar of 3.5% and 19% for predicting no change", "least_change_taken_as_resolved": "7%"}, "dielectric constant κ": {"bar": "missed, with an error in a change of 37% (45% among films), against a bar of 15% and 90% for predicting no change", "least_change_taken_as_resolved": "57%"}, "Tauc gap": {"bar": "missed, with an error in a change of 23%, against a bar of 9% and 39% for predicting no change", "least_change_taken_as_resolved": "26%"}, "mean bond length": {"bar": "missed, with an error in a change of 2.7% among films, against a bar of 2% and 22% for predicting no change", "least_change_taken_as_resolved": "4%"}, "mean coordination number": {"bar": "missed, with an error in a change of 13% (15% among films), against a bar of 10% and 69% for predicting no change", "least_change_taken_as_resolved": "17%"}}}, "atoms_in_the_cell": {"Hf": 24, "O": 66, "Y": 12}, "density_g_per_cm3": 8.187, "youngs_modulus_gpa": 144.569, "mean_coordination": 6.556, "mean_bond_length_angstrom": 2.183, "formation_energy_ev_per_atom": -3.796, "static_dielectric_constant": 19.388, "refractive_index": 2.065, "tauc_gap_ev": 5.405, "bulk_modulus_gpa": 112.03, "shear_modulus_gpa": 56.256, "electronic_dielectric_constant": 4.142, "hse06_gap_between_levels_at_gamma_ev": 4.893, "failures": [], "structure_from_the_learned_potential": {"cubic_cell_side_angstrom": 10.932, "positions_angstrom": {"Hf": [[10.754, 6.916, 8.71], [0.51, 8.524, 3.495], [7.028, 0.948, 4.511], [0.357, 1.5, 7.865], [7.703, 6.421, 7.545], [10.871, 5.788, 1.079], [2.011, 10.039, 9.035], [2.418, 10.409, 1.949], [2.236, 4.615, 9.109], [6.378, 8.673, 5.806], [3.167, 4.84, 2.87], [1.04, 6.295, 5.736], [4.489, 1.956, 3.065], [5.824, 4.719, 5.293], [9.667, 0.363, 2.981], [4.259, 7.113, 7.671], [5.934, 6.707, 2.441], [0.114, 2.135, 0.366], [5.387, 9.904, 9.333], [8.931, 5.861, 4.458], [8.631, 3.963, 9.607], [3.677, 7.98, 4.303], [5.691, 2.252, 7.766], [3.023, 3.139, 6.006]], "O": [[9.886, 4.025, 0.396], [3.919, 5.826, 9.266], [1.264, 4.669, 2.259], [4.327, 9.047, 6.004], [0.109, 2.359, 6.083], [3.014, 6.917, 6.185], [6.363, 0.419, 8.231], [9.725, 6.88, 10.634], [7.656, 2.852, 8.201], [0.423, 7.676, 1.675], [3.854, 8.63, 2.195], [9.689, 0.263, 7.799], [7.759, 10.829, 2.809], [5.769, 8.273, 3.949], [0.282, 7.821, 6.868], [6.45, 2.328, 2.975], [5.097, 0.251, 4.105], [0.319, 10.152, 2.184], [2.161, 9.526, 0.213], [3.961, 3.339, 1.61], [4.145, 0.516, 1.602], [3.775, 0.124, 9.357], [10.309, 2.212, 2.361], [6.6, 2.581, 5.772], [10.436, 4.966, 5.565], [9.382, 5.296, 8.237], [5.343, 8.335, 10.714], [7.169, 8.105, 1.751], [7.742, 4.965, 6.108], [4.67, 2.957, 9.412], [8.464, 9.441, 10.283], [9.735, 0.565, 0.487], [10.061, 2.481, 9.297], [1.722, 3.359, 10.536], [4.376, 3.652, 4.23], [10.242, 9.912, 4.451], [8.92, 7.833, 8.195], [3.433, 8.538, 8.832], [6.279, 10.887, 10.804], [6.871, 5.572, 1.063], [2.041, 3.031, 7.791], [2.665, 1.773, 4.366], [4.182, 5.942, 1.368], [1.311, 6.102, 10.311], [2.268, 9.624, 3.975], [1.585, 10.839, 7.215], [4.459, 6.098, 3.936], [1.164, 0.833, 9.738], [4.587, 4.13, 6.843], [5.768, 6.481, 6.398], [7.305, 3.18, 10.907], [6.969, 5.603, 9.278], [0.457, 8.785, 9.304], [2.041, 4.521, 4.854], [8.085, 7.557, 5.718], [1.934, 7.019, 3.88], [6.947, 5.472, 3.673], [1.187, 5.623, 7.76], [10.423, 7.22, 4.519], [9.417, 5.724, 2.466], [8.946, 3.806, 4.081], [8.987, 1.356, 4.629], [4.158, 1.532, 6.657], [7.433, 10.294, 5.781], [1.721, 1.286, 1.356], [6.099, 8.309, 7.972]], "Y": [[3.302, 1.783, 10.746], [8.071, 3.849, 2.045], [10.423, 9.244, 0.236], [5.953, 9.928, 1.81], [9.6, 9.36, 6.511], [5.455, 4.562, 10.694], [3.282, 7.571, 0.112], [8.881, 3.063, 6.215], [8.233, 0.58, 9.691], [3.164, 10.905, 5.614], [7.565, 7.51, 10.617], [0.246, 3.354, 4.048]]}}, "structure_relaxed_by_dft": {"cubic_cell_side_angstrom": 10.912, "positions_angstrom": {"Hf": [[10.748, 6.891, 8.689], [0.516, 8.49, 3.478], [7.018, 0.944, 4.508], [0.361, 1.497, 7.858], [7.695, 6.402, 7.536], [10.855, 5.772, 1.069], [2.015, 10.02, 9.013], [2.406, 10.384, 1.951], [2.27, 4.592, 9.086], [6.379, 8.647, 5.794], [3.153, 4.842, 2.877], [1.043, 6.267, 5.719], [4.476, 1.951, 3.063], [5.807, 4.711, 5.275], [9.639, 0.354, 2.976], [4.259, 7.104, 7.648], [5.934, 6.693, 2.436], [0.112, 2.139, 0.354], [5.383, 9.899, 9.309], [8.914, 5.844, 4.46], [8.6, 3.975, 9.599], [3.677, 7.963, 4.297], [5.667, 2.268, 7.75], [3.0, 3.123, 5.992]], "O": [[9.863, 4.032, 0.379], [3.928, 5.841, 9.264], [1.259, 4.645, 2.24], [4.327, 9.016, 6.014], [0.144, 2.355, 6.064], [3.012, 6.902, 6.155], [6.339, 0.432, 8.199], [9.705, 6.876, 10.615], [7.624, 2.861, 8.195], [0.458, 7.658, 1.648], [3.837, 8.62, 2.199], [9.65, 0.289, 7.779], [7.729, 10.809, 2.804], [5.759, 8.257, 3.94], [0.285, 7.796, 6.856], [6.441, 2.332, 2.985], [5.083, 0.256, 4.12], [0.314, 10.129, 2.177], [2.173, 9.527, 0.199], [3.953, 3.336, 1.604], [4.127, 0.512, 1.606], [3.77, 0.137, 9.318], [10.254, 2.217, 2.337], [6.573, 2.576, 5.77], [10.412, 4.944, 5.573], [9.378, 5.276, 8.214], [5.34, 8.36, 10.726], [7.18, 8.085, 1.761], [7.719, 4.945, 6.102], [4.614, 2.994, 9.376], [8.405, 9.446, 10.256], [9.722, 0.561, 0.472], [10.034, 2.481, 9.276], [1.712, 3.355, 10.512], [4.356, 3.64, 4.229], [10.209, 9.866, 4.43], [8.906, 7.813, 8.199], [3.446, 8.534, 8.812], [6.236, 0.014, 10.779], [6.875, 5.558, 1.064], [2.039, 3.005, 7.789], [2.651, 1.76, 4.341], [4.177, 5.942, 1.374], [1.311, 6.081, 10.278], [2.261, 9.592, 3.981], [1.573, 10.818, 7.195], [4.467, 6.078, 3.94], [1.162, 0.832, 9.72], [4.549, 4.149, 6.83], [5.766, 6.476, 6.379], [7.283, 3.149, 10.893], [6.967, 5.582, 9.273], [0.464, 8.761, 9.286], [2.034, 4.516, 4.831], [8.09, 7.537, 5.713], [1.95, 6.977, 3.844], [6.945, 5.465, 3.676], [1.211, 5.596, 7.733], [10.42, 7.186, 4.512], [9.416, 5.698, 2.474], [8.928, 3.784, 4.094], [8.982, 1.339, 4.626], [4.14, 1.538, 6.642], [7.427, 10.273, 5.779], [1.705, 1.281, 1.353], [6.104, 8.285, 7.964]], "Y": [[3.3, 1.772, 10.731], [8.074, 3.814, 2.056], [10.384, 9.24, 0.218], [5.939, 9.906, 1.779], [9.582, 9.356, 6.512], [5.435, 4.549, 10.699], [3.266, 7.557, 0.11], [8.878, 3.056, 6.22], [8.193, 0.626, 9.679], [3.157, 10.875, 5.608], [7.551, 7.499, 10.587], [0.241, 3.34, 4.025]]}}, "run_times": ["melt and quench on the learned potential PET-MAD-S 1.6 (with VASP's single points, to correct its pressure), 5 runs (97 to 102 atoms): 4,033 to 11,276 s each on 4 vCPUs (AMD EPYC, Intel Xeon).", "r²SCAN+rVV10 relaxation in VASP, 6 runs (97 to 102 atoms): 285 to 1,017 s each on 16 vCPUs (AMD EPYC, Intel Xeon).", "r²SCAN response to a field in VASP, 4 runs (97 to 102 atoms): 1,213 to 3,642 s each on 16 vCPUs (AMD EPYC, Intel Xeon).", "r²SCAN+rVV10 force constants in VASP, 4 runs (97 to 102 atoms): 476 to 817 s each on 16 vCPUs (AMD EPYC, Intel Xeon).", "r²SCAN+rVV10 elastic constants in VASP, 6 runs (97 to 102 atoms): 798 to 1,555 s each on 16 vCPUs (AMD EPYC, Intel Xeon).", "HSE06 levels in VASP, 4 runs (97 to 102 atoms): 231 to 325 s each on 16 vCPUs (AMD EPYC).", "r²SCAN optical spectrum in VASP, 4 runs (97 to 102 atoms): 488 to 1,230 s each on 16 vCPUs (AMD EPYC, Intel Xeon).", "melt and quench on the learned potential PET-MAD-S 1.6 (97 atoms): 5,212 s on 4 vCPUs (Intel Xeon)."]}